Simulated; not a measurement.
{"formula": "Cs2LiBiF6", "space_group": "Fm-3m", "property": "band gap", "method": {"name": "HSE06, without phonons or spin–orbit coupling, but for the values that name the coupling", "program": "dft", "known_error": "In our tests on 56 compounds of Tl, Pb or Bi, HSE06 without spin–orbit coupling missed the measured gap by 0.5 eV on average, and was usually too wide."}, "notes": ["The change that spin–orbit coupling makes to the gap is from HSE06 made self-consistent with it.", "In our tests on 16 gaps under 4 eV, HSE06 with the coupling was 0.2 eV narrower than measured on average, and it can be 1 eV narrower in an ionic crystal."], "values": {"band_gap_eV": 6.27, "gap_type": "indirect", "valence_top_at": "X", "conduction_bottom_at": "Γ", "least_direct_gap_eV": 6.84, "least_direct_gap_at": "X", "band_gap_with_spin_orbit_eV": 4.96, "least_direct_gap_with_spin_orbit_eV": 5.53}, "structure": {"cell": {"a": 8.901}, "sites": [["Cs", "8c", 0.25, 0.25, 0.25], ["Li", "4a", 0, 0, 0], ["Bi", "4b", 0.5, 0.5, 0.5], ["F", "24e", 0.244, 0, 0]], "relaxed_in": "r²SCAN", "starting_structure": "a calculated one from the Materials Project"}, "ground_state": {"method": "r²SCAN", "program": "dft", "energy_above_hull_meV_per_atom": 32, "band_gap_eV": 5.39, "band_gap_with_spin_orbit_eV": 4.1, "magnetic_order": "none"}, "run_times": {"this_property": ["HSE06 single point with band energies, 3 runs (10 atoms, 3×3×3 k-mesh): from 6 s to 13 s (both of those: bands at 1 k-point) on 16 vCPUs (AMD EPYC), summing to 30 s.", "HSE06+SOC single point with band energies (10 atoms, 3×3×3 k-mesh, bands at 1 k-point): 31 s on 16 vCPUs (AMD EPYC).", "Together these used 16 vCPU-minutes."]}}